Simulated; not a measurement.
{"formula": "LaNiIn3", "space_group": "Pnma", "property": "Bader charges", "method": {"name": "r²SCAN, with Bader's analysis of the density", "program": "our DFT code", "known_error": "In our tests on over 100 crystals, our DFT code's and VASP's mean charges of an element differed by 0.01 e in the median, and by about 0.3 e at most, in perchlorates, where our DFT code's match a calculation with all the electrons."}, "notes": ["Sites are numbered by element in the order of the structure's list, and are given only where an element's atoms differ by 0.05 e or more.", "A Bader charge is not an oxidation state: in a salt it's usually smaller, and in an alloy it also counts how the atoms share the space.", "Our own script averages the atoms' charges, and gives any maximum of the density on a bond between two like atoms of a non-metal or metalloid to those atoms.", "Electrons between the atoms, as in an electride, count as an atom's unless the density has a maximum there."], "structure": {"cell": {"a": 8.933, "b": 4.458, "c": 11.536}, "sites": [["La", "4c", 0.1881, 0.25, 0.0073], ["Ni", "4c", 0.0996, 0.25, 0.3544], ["In", "4c", 0.0581, 0.25, 0.5815], ["In", "4c", 0.3641, 0.25, 0.7169], ["In", "4c", 0.3791, 0.25, 0.2915]], "relaxed_in": "r²SCAN", "starting_structure": "a calculated one from the Alexandria database"}, "values": {"mean_charges_e": {"La": 1.33, "Ni": -0.62, "In": -0.24}, "charges_of_unlike_sites_e": {"In1": -0.1, "In2": -0.33, "In3": -0.29}, "mean_basin_volumes_Å3": {"La": 24.8, "Ni": 16.6, "In": 24.5}}, "ground_state": {"method": "r²SCAN", "program": "our DFT code", "energy_above_hull_meV_per_atom": 10, "magnetic_order": "none"}, "run_times": {"this_property": ["Our DFT code, r²SCAN single point with Bader charges (20 atoms, 192 k-points): 44 s on 16 vCPUs (AMD EPYC)."]}}